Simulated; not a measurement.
{"formula": "KLiTeCl6", "space_group": "P312", "property": "refractive index and optical absorption", "method": {"name": "r²SCAN+rVV10 by independent particles, moved to HSE06's gap, without excitons, local fields, phonons or spin–orbit coupling", "program": "dft", "known_error": "In our tests on 54 crystals with direct gaps over 1.2 eV, it missed the refractive index measured below the gap by 3% on average, while Abbe numbers were about a quarter too high, and absorption near the edge was often only half the measured."}, "notes": ["The onsets share the error of HSE06's gap. In our tests on 150 semiconductors to which it gave 1 to 4 eV, HSE06 missed the measured gap by 0.3 eV on average, and was up to about 1 eV too narrow in ionic ones.", "Coordinates of k are in the reciprocal axes of the conventional cell.", "The remaining notes are on the crystal's structure and ground state.", "The gap of a halide in r²SCAN+rVV10 is typically 25 to 35% too narrow, by our tests.", "With spin–orbit coupling a gap in r²SCAN+rVV10 is usually too narrow, so it needn't be nearer the real one than the gap without."], "caution": "Some of these results are doubtful; see the notes after them.", "structure": {"cell": {"a": 6.597, "c": 6.701}, "sites": [["K", "1a", 0, 0, 0], ["Li", "1d", "1/3", "2/3", 0.5], ["Te", "1f", "2/3", "1/3", 0.5], ["Cl", "6l", 0.3687, -0.0005, 0.7185]], "relaxed_in": "r²SCAN+rVV10", "starting_structure": "a calculated one from the Alexandria database"}, "values": {"refractive_index_at_long_wavelengths": 1.96, "electronic_permittivity": 3.84, "refractive_index_at_589_nm": 2.06, "refractive_index_at_589_nm_by_polarisation": {"across c": 2.07, "along c": 2.04}, "birefringence_at_long_wavelengths": 0.027, "birefringence_at_589_nm": 0.035, "abbe_number": 12, "onset_of_direct_absorption_at_1_per_μm_eV": 3.8, "onset_above_band_gap_eV": 0.0, "onset_of_direct_absorption_at_10_per_μm_eV": 3.87, "direct_absorption_at_589_nm_per_μm": 0, "efficiency_of_an_ideal_solar_cell_0.5_μm_thick_by_direct_absorption_percent": 0.2}, "ground_state": {"method": "r²SCAN+rVV10", "program": "dft", "energy_above_hull_meV_per_atom": 26, "magnetic_order": "none"}, "notes_on_the_results": {"notes": ["Every transition is moved up by 0.55 eV, which makes the least direct gap 3.80 eV, as in HSE06. That is also its band gap.", "The transition across r²SCAN+rVV10's least direct gap, at a point near k = (0.33, 0.33, 0.24), is allowed: its Kane energy 2|p|²/m is 1.18 eV, as a mean over polarisations (1.8 across c and 0.00 along c).", "The polarisations' onsets lie close together: their spread, from where one reaches 1 per μm to where all do, is 0.05 eV.", "Up to 11 eV, the mean ε₂, smoothed by 0.1 eV, has peaks of 11 at 4.2 eV and 7.8 at 6.2 eV.", "Spin–orbit coupling, which is left out, narrows the least direct gap by 0.38 eV, and may move the onsets by as much."]}, "run_times": {"this_property": ["HSE06 single point with band energies (9 atoms, 3×3×3 k-mesh, bands at 4 k-points): 33 s on 16 vCPUs (Intel Xeon).", "r²SCAN+rVV10 single point with independent-particle optics (9 atoms, 81 k-points, 81 bands, k·p interpolation between the k-points): 60 s on 4 vCPUs (Intel Xeon).", "r²SCAN+rVV10 single point with independent-particle optics (9 atoms, 81 k-points, 1 k-point for the optics, 20 empty bands): 42 s on 4 vCPUs (Intel Xeon).", "Together these used 16 vCPU-minutes."]}}